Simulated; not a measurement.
{"material": "amorphous As₄₅Se₅₅", "family": "selector and phase-change alloys", "design": {"base": "As", "second": "Se", "second_percent": 55, "third": null, "third_percent": 0, "fourth": null, "fourth_percent": 0}, "nominal_atomic_percent": {"As": 45.0, "Se": 55.0}, "method": "One cell of this glass, which learned potentials quenched from the melt and DFT then relaxed. One cell's values scatter about the glass's. The melts were cooled under a load, which was chosen to bring six trial glasses near their measured densities. So fast a quench leaves more disorder than a real glass has, and the composition may really crystallise or unmix. VASP then calculated the cells in r²SCAN+rVV10 at one k-point, without spin. A cell counts as relaxed if no force is over 0.15 eV/Å. A learned potential proposes how the ions follow a strain or a field, and directions in which it slides are pinned. That can leave one cell's modulus a fifth too high. The moduli are Voigt's averages, an upper bound. Neighbours are counted within 0.4 Å of the sum of their covalent radii but not across four-membered rings, and their means are over the atoms. The mean bond length averages each kind of bond's median. The formation energy is from the elements' crystals and molecules, whose runs had their own cutoff and k-meshes, with no correction. The electrons' responses are plain r²SCAN's. The spectrum is of independent electrons on a finer mesh, with the empty bands raised by HSE06's shift. Tauc's line is fitted where α is 100,000 to 400,000 per cm. The index is at 1550 nm, from that spectrum alone. The index leaves out the defects' absorption, below the Tauc gap or under 0.25 eV in r²SCAN. A nearly gapless cell's index can be a fifth from the others'.", "check_against_measurements": {"summary": "Against measurements on chalcogenide films and glasses, this method's mean error, and its root-mean-square error in a change, were: density 3% low and 4% (32 cases, and 1 with no value); Young's modulus 14% low and 20% (32 cases); index 7% high and 11% (18 cases); dielectric constant κ 4% high and 24% (8 cases, and 2 with no value); Tauc gap 22% low and 29% (27 cases). Over amorphous materials of all sorts, they were 1% high and 2% for 50 bond lengths, and 1% high and 13% for 53 coordination numbers. Between like materials the Tauc gap did no better than predicting no change. There were too few cases to judge dielectric constant κ. No formation energy or thermal conductivity was compared.", "properties": {"density": {"bar": "met", "least_change_taken_as_resolved": "10%"}, "Young's modulus": {"bar": "missed, with an error in a change of 20%, against a bar of 13% and 44% for predicting no change", "least_change_taken_as_resolved": "22%"}, "refractive index": {"bar": "missed, with an error in a change of 11%, against a bar of 3.5% and 22% for predicting no change", "least_change_taken_as_resolved": "13%"}, "mean bond length": {"bar": "missed, with an error in a change of 2.7% among films, against a bar of 2% and 22% for predicting no change", "least_change_taken_as_resolved": "4%"}, "mean coordination number": {"bar": "missed, with an error in a change of 13% (15% among films), against a bar of 10% and 69% for predicting no change", "least_change_taken_as_resolved": "17%"}}, "failed": {"Tauc gap, between like materials": "an error in a change of 29%, against a bar of 9% and 24% for predicting no change"}}, "atoms_in_the_cell": {"As": 46, "Se": 56}, "density_g_per_cm3": 4.507, "youngs_modulus_gpa": 15.698, "mean_coordination": 2.451, "mean_bond_length_angstrom": 2.44, "formation_energy_ev_per_atom": -0.021, "bulk_modulus_gpa": 14.095, "shear_modulus_gpa": 5.972, "failures": [], "structure_from_the_learned_potential": {"cubic_cell_side_angstrom": 14.26, "positions_angstrom": {"As": [[6.669, 8.822, 9.671], [13.213, 10.532, 8.186], [13.432, 0.267, 12.273], [8.559, 10.645, 0.821], [0.828, 7.18, 3.028], [5.571, 0.51, 4.54], [7.543, 5.437, 5.873], [7.488, 0.812, 6.245], [10.394, 3.753, 9.524], [2.044, 13.78, 4.459], [8.904, 12.862, 14.022], [5.652, 2.922, 3.76], [8.77, 7.82, 8.706], [10.978, 11.357, 4.024], [13.214, 0.327, 5.716], [12.95, 6.085, 11.328], [9.09, 4.022, 12.31], [2.502, 1.409, 13.498], [3.599, 5.984, 4.335], [12.2, 2.013, 13.694], [1.806, 2.934, 6.018], [11.367, 4.967, 13.04], [3.219, 7.451, 12.18], [9.827, 13.639, 3.953], [8.54, 2.288, 1.144], [7.949, 9.115, 11.763], [1.227, 1.598, 8.069], [1.274, 3.875, 9.109], [12.078, 4.629, 7.898], [6.211, 10.986, 6.743], [1.483, 9.077, 9.338], [6.071, 0.525, 12.916], [11.574, 13.141, 9.527], [4.224, 9.495, 11.305], [4.433, 2.18, 10.467], [12.269, 5.751, 4.288], [6.742, 7.576, 3.113], [1.895, 7.43, 0.826], [9.823, 6.161, 2.052], [13.862, 0.345, 1.681], [7.851, 1.045, 9.96], [6.085, 7.437, 5.482], [13.078, 8.371, 14.225], [6.47, 7.929, 13.393], [4.556, 13.376, 2.431], [0.226, 10.192, 4.953]], "Se": [[2.165, 10.659, 11.029], [11.232, 7.701, 3.341], [1.762, 4.943, 3.138], [14.165, 2.581, 0.856], [3.962, 13.668, 13.188], [3.515, 8.444, 8.184], [8.652, 13.007, 5.956], [11.165, 1.186, 4.807], [11.523, 0.384, 1.088], [2.597, 8.17, 4.352], [3.233, 11.814, 3.682], [1.082, 5.046, 6.984], [12.81, 8.491, 11.841], [10.775, 11.82, 12.785], [7.639, 5.702, 8.269], [5.366, 6.354, 11.896], [3.751, 0.231, 6.05], [2.815, 0.789, 2.548], [5.032, 6.109, 2.332], [12.052, 6.709, 9.175], [3.962, 10.237, 6.679], [11.291, 4.324, 2.525], [10.429, 6.971, 14.096], [13.706, 12.184, 10.029], [9.132, 7.179, 11.049], [7.114, 12.635, 12.475], [10.069, 11.508, 10.586], [12.869, 8.838, 5.881], [9.466, 1.685, 12.507], [11.336, 11.901, 7.462], [10.819, 10.775, 1.668], [8.04, 2.922, 3.503], [6.518, 0.964, 1.01], [10.714, 5.56, 6.135], [0.759, 11.501, 6.946], [7.668, 9.113, 6.083], [3.974, 3.149, 12.662], [0.303, 13.296, 14.002], [12.395, 3.169, 10.678], [14.147, 6.177, 0.168], [1.869, 6.862, 10.273], [9.601, 1.719, 8.426], [5.721, 3.791, 6.033], [7.9, 4.373, 0.188], [13.114, 1.374, 7.906], [14.251, 2.259, 4.588], [7.315, 11.233, 2.815], [1.038, 9.57, 0.284], [3.699, 3.924, 8.991], [6.634, 3.127, 10.203], [1.08, 1.55, 11.564], [4.853, 9.716, 13.66], [6.829, 11.125, 9.044], [5.566, 9.665, 2.71], [13.234, 11.865, 3.543], [6.323, 0.071, 8.168]]}}, "structure_relaxed_by_dft": {"cubic_cell_side_angstrom": 14.259, "positions_angstrom": {"As": [[6.763, 8.733, 9.559], [13.072, 10.745, 8.022], [13.878, 14.143, 12.128], [8.279, 10.552, 1.076], [0.86, 7.362, 3.007], [5.587, 0.649, 4.509], [7.676, 5.539, 5.922], [7.621, 0.742, 6.014], [10.481, 3.54, 9.874], [2.076, 13.962, 4.349], [8.952, 12.66, 14.224], [5.724, 3.075, 3.858], [8.962, 7.931, 8.693], [11.098, 11.635, 4.045], [13.089, 0.439, 5.493], [13.082, 6.226, 11.489], [8.784, 4.387, 12.352], [2.572, 1.251, 13.299], [3.444, 5.74, 4.296], [11.668, 2.535, 13.608], [1.734, 3.018, 5.891], [11.178, 5.205, 13.059], [3.103, 7.413, 11.992], [9.917, 13.784, 3.448], [8.628, 2.492, 1.124], [7.825, 9.048, 11.777], [1.206, 1.556, 7.881], [1.22, 3.719, 9.121], [12.303, 4.358, 8.301], [6.266, 11.064, 6.799], [1.524, 9.156, 9.133], [6.255, 0.557, 13.029], [11.416, 13.123, 9.999], [4.233, 9.435, 11.16], [4.519, 2.151, 10.408], [12.358, 5.48, 4.604], [6.585, 7.549, 3.202], [2.013, 7.473, 0.838], [9.913, 6.157, 2.305], [13.777, 0.595, 1.269], [7.816, 1.017, 9.849], [6.032, 7.415, 5.629], [13.247, 8.742, 14.256], [6.359, 7.706, 13.282], [4.539, 13.557, 2.274], [0.251, 10.423, 4.924]], "Se": [[2.188, 10.661, 10.882], [11.143, 7.482, 3.961], [1.543, 5.022, 2.957], [14.069, 2.663, 0.025], [4.149, 13.646, 13.517], [3.573, 8.511, 8.053], [8.47, 12.888, 5.22], [10.983, 1.277, 4.724], [11.553, 0.23, 0.524], [2.61, 7.947, 4.609], [3.224, 11.978, 3.534], [1.023, 5.041, 7.076], [12.927, 8.587, 11.837], [10.627, 11.256, 13.049], [7.876, 5.765, 8.33], [5.209, 6.198, 11.743], [3.779, 0.343, 6.015], [2.822, 1.028, 2.473], [4.958, 6.022, 2.345], [12.178, 6.614, 9.274], [4.005, 10.383, 6.634], [11.46, 4.324, 2.637], [10.565, 7.132, 0.132], [13.561, 12.21, 10.702], [9.447, 7.431, 11.034], [7.201, 12.589, 12.634], [10.034, 11.305, 10.806], [12.731, 9.295, 6.087], [9.032, 1.974, 12.577], [11.205, 12.244, 7.74], [10.394, 10.198, 2.174], [8.106, 2.968, 3.544], [6.702, 1.022, 1.102], [10.851, 4.816, 6.434], [0.634, 11.861, 6.859], [7.639, 9.129, 6.083], [4.009, 3.075, 12.592], [0.599, 13.148, 14.085], [12.359, 2.726, 11.191], [14.056, 6.478, 0.353], [1.775, 6.893, 10.051], [9.679, 1.711, 8.493], [5.964, 3.821, 6.171], [7.863, 4.64, 0.377], [13.075, 1.282, 7.77], [14.182, 2.381, 4.452], [6.754, 11.181, 2.846], [1.279, 9.674, 0.246], [3.643, 3.775, 8.869], [6.648, 3.152, 9.93], [1.716, 0.625, 11.126], [4.803, 9.551, 13.549], [6.869, 11.103, 9.105], [5.212, 9.418, 2.541], [13.347, 11.75, 3.198], [6.55, 14.202, 8.002]]}}, "run_times": ["melt and quench on a learned NEP in LAMMPS, and an anneal on PET-MAD-S 1.6, 6 runs (98 to 102 atoms): 1,092 to 1,535 s each on 4 vCPUs (AMD EPYC).", "r²SCAN+rVV10 relaxation in VASP, 6 runs (98 to 102 atoms): 554 to 2,174 s each on 16 vCPUs (AMD EPYC, Intel Xeon).", "r²SCAN response to a field in VASP, 4 runs (98 to 102 atoms): 1,520 to 2,463 s each on 16 vCPUs (AMD EPYC).", "r²SCAN+rVV10 force constants in VASP, 4 runs (98 to 102 atoms): 531 to 682 s each on 16 vCPUs (AMD EPYC).", "r²SCAN+rVV10 elastic constants in VASP, 6 runs (98 to 102 atoms): 700 to 1,324 s each on 16 vCPUs (AMD EPYC, Intel Xeon).", "HSE06 levels in VASP, 4 runs (98 to 102 atoms): 207 to 293 s each on 16 vCPUs (AMD EPYC, Intel Xeon).", "r²SCAN optical spectrum in VASP, 4 runs (98 to 102 atoms): 321 to 637 s each on 16 vCPUs (AMD EPYC)."]}